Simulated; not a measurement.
{"formula": "La3Au3Al", "space_group": "C2/m", "property": "plasma frequency and Fermi velocity", "method": {"name": "r²SCAN", "program": "The DFT code and BoltzTraP2 26.3.1", "known_error": "In our tests on 28 metals, its plasma frequencies missed the measured ones by 13% in the median and were mostly too high, most of all in the magnets Fe and FeSn, at 1.7 and 2.6 times the measured."}, "notes": ["BoltzTraP2 interpolated the bands from 3634 irreducible k-points. The sums over the Fermi surface are at 300 K, without spin–orbit coupling. The plasma frequency is Drude's, unscreened. All electrons are taken to have one mean free path λ, which isn't calculated. Correlations that make electrons heavier are left out."], "structure": {"cell": {"a": 11.475, "b": 4.341, "c": 15.631, "beta": 110.39}, "sites": [["La", "4i", 0.0198, 0, 0.3851], ["La", "4i", 0.0976, 0, 0.92], ["La", "4i", 0.2411, 0, 0.2328], ["Au", "4i", 0.3601, 0, 0.4545], ["Au", "4i", 0.375, 0, 0.9226], ["Au", "4i", 0.4665, 0, 0.7612], ["Al", "4i", 0.2615, 0, 0.591]], "relaxed_in": "r²SCAN", "starting_structure": "a calculated one from the Alexandria database"}, "values": {"plasma_frequency_eV": 2.62, "rms_fermi_velocity_1e5_m_per_s": 2.85, "resistivity_times_mean_free_path_1e-16_ohm_m2": 21.9, "lowest_plasma_frequency_eV": 2.04, "highest_plasma_frequency_eV": 3.32, "resistivity_times_mean_free_path_along_best_axis_1e-16_ohm_m2": 14.1, "resistivity_times_mean_free_path_along_worst_axis_1e-16_ohm_m2": 35.1}, "ground_state": {"method": "r²SCAN", "program": "dft", "energy_above_hull_meV_per_atom": 49, "magnetic_order": "none"}, "notes_on_the_results": {"notes": ["The plasma frequency is 3.32 eV along b, 2.34 at 21° from [101] and 2.04 at 3° from [10−1], with a root mean square of 2.62. On their own k-mesh, these sums have 0.85 states per eV and atom at the Fermi level.", "The resistivity times λ is 14.1 × 10⁻¹⁶ Ω m² along b, 26.9 at 22° from the normal to the bc plane and 35.1 at 7° from [10−1], with a harmonic mean of 21.9."]}, "run_times": {"this_property": ["r²SCAN single point with band energies, 12 runs (14 atoms, 144 k-points): from 28 s (bands at 64 k-points) to 2.8 min (bands at 481 k-points) on 16 vCPUs, summing to 17 min.", "BoltzTraP2, band interpolation and Boltzmann transport, 4 runs (14 atoms): from 2 s (10 bands, 64 irreducible k-points) to 6 s (11 bands, 1,101 irreducible k-points) on 4 vCPUs (Intel Xeon), summing to 14 s.", "BoltzTraP2, band interpolation and Boltzmann transport (14 atoms, 11 bands, 3,634 irreducible k-points): 51 s on 32 vCPUs (AMD EPYC).", "Together these used 4.9 vCPU-hours."]}}